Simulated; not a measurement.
{"formula": "SrAu2SiSe4", "space_group": "I222", "property": "dielectric response", "method": {"name": "r²SCAN perturbation theory for the field, and r²SCAN+rVV10 finite displacements for the vibrations, at 0 K", "program": "dft", "known_error": "In our tests against measurements, in r²SCAN, electronic permittivities over 5, in transition metals' compounds, were typically 16% too high (12 crystals), and static ones under 20 in those compounds were 13% off (10, mostly measured at room temperature)."}, "notes": ["In our tests on crystals that have gaps under 1.5 eV and no Pb or Bi, the electronic permittivity was up to 40% off.", "The indices and the reflectance, at normal incidence, hold well below the gap and above the vibrations, and the polarisability is by Clausius and Mossotti's relation. A single permittivity is a mean over directions, and the single index and the reflectance follow from the mean electronic permittivity. The principal indices are listed lowest first, and the birefringence is their spread.", "Tensors have x along a and y in the plane of a and b, and a Born tensor is that of the atom at its site's listed position, with a row for each direction of the field.", "The listed frequencies are harmonic, at Γ and transverse, with each degenerate set given once. Stability away from Γ wasn't calculated.", "The static permittivity is for a cell that keeps its shape, so it leaves out any part from a piezoelectric strain.", "The values leave out spin–orbit coupling."], "caution": "Some of these results are doubtful; see the notes after them.", "structure": {"cell": {"a": 6.576, "b": 7.699, "c": 8.185}, "sites": [["Sr", "2a", 0, 0, 0], ["Au", "4h", 0.5, 0.3099, 0], ["Si", "2d", 0, 0.5, 0], ["Se", "8k", 0.1938, 0.3285, 0.1693]], "relaxed_in": "r²SCAN+rVV10", "starting_structure": "a calculated one, made by putting other elements into a structure from the Materials Project or the Crystallography Open Database and relaxing it with the learned potential PET-OMat"}, "values": {"static_permittivity": 17.2, "electronic_permittivity": 6.89, "ionic_permittivity": 10.3, "refractive_index": 2.62, "principal_refractive_indices": [2.432, 2.625, 2.802], "birefringence": 0.371, "reflectance_below_the_gap": 0.201, "electronic_polarisability_Å3_per_formula_unit": 32.8, "static_permittivity_tensor": [[17.2, 0, 0], [0, 8.61, 0], [0, 0, 25.8]], "electronic_permittivity_tensor": [[7.85, 0, 0], [0, 5.91, 0], [0, 0, 6.89]], "born_charges_e": [{"site": "Sr", "mean": 2.74, "tensor": [[2.2, 0, 0], [0, 3.29, 0], [0, 0, 2.72]]}, {"site": "Au", "mean": 0.47, "tensor": [[0.86, 0, -0.25], [0, -0.05, 0], [-0.31, 0, 0.61]]}, {"site": "Si", "mean": 2.49, "tensor": [[3.26, 0, 0], [0, 2.58, 0], [0, 0, 1.62]]}, {"site": "Se", "mean": -1.54, "tensor": [[-1.8, 0.36, -0.55], [-0.07, -1.44, 0.09], [-0.19, 0.16, -1.39]]}], "infrared_active_frequencies_cm-1": [23, 28, 49, 61, 65, 78, 108, 119, 124, 139, 159, 191, 222, 231, 380, 402, 413], "permittivity_that_each_adds": [5.3, 2.4, 0.0, 0.07, 0.32, 0.4, 0.34, 0.17, 0.27, 0.0, 0.42, 0.01, 0.09, 0.03, 0.27, 0.13, 0.07], "other_optical_frequencies_cm-1": [78, 125, 193, 211], "highest_polar_longitudinal_frequency_cm-1": 420}, "ground_state": {"method": "r²SCAN+rVV10", "program": "dft", "energy_above_hull_meV_per_atom": 49, "magnetic_order": "none"}, "notes_on_the_results": {"notes": ["The least direct gap is only 1.33 eV in r²SCAN+rVV10, whose gaps are usually too narrow, so the electronic permittivity and the figures that grow with it may be too large. In our tests r²SCAN's ε∞ was 7% above measurement in GaAs, but 29% in Cu₂O, whose band edge has d states.", "Of the 10.3 that the ions add to the mean permittivity, 5.30 comes from the vibration at 23 cm⁻¹ (kinetic energy 59% Sr, 24% Se and 17% Au) and 2.40 from that at 28 cm⁻¹ (59% Sr, 28% Se and 13% Au). The polar vibrations' mean frequency, weighted by what each adds and taken over inverse squares, is 27 cm⁻¹.", "The lowest optical vibration's kinetic energy is 59% Sr, 24% Se and 17% Au, and the highest one's 83% Si and 17% Se.", "The remaining notes are on the crystal's structure and ground state.", "At its size, the gap in r²SCAN+rVV10 is typically 20 to 40% too narrow, by our tests, and can be under half the real one."]}, "run_times": {"this_property": ["r²SCAN+rVV10 finite-difference Γ-point phonons with their ground state (8 atoms, 108 k-points): 5.2 min on 4 vCPUs (Intel Xeon 6975P-C).", "r²SCAN+rVV10 finite-difference Γ-point phonons with their ground state (8 atoms, 500 k-points): 4.2 min on 16 vCPUs (AMD EPYC).", "r²SCAN DFPT permittivity and Born charges with their ground state (8 atoms, 108 k-points, further k-points of its own for the field's response): 81 s on 4 vCPUs (Intel Xeon 6975P-C).", "Together these used 94 vCPU-minutes."]}}